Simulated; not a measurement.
{"formula": "NaCd2Zn2As3", "space_group": "R-3m", "property": "refractive index and optical absorption", "method": {"name": "r²SCAN by independent particles, moved to HSE06's gap, without excitons, local fields, phonons or spin–orbit coupling", "program": "dft", "known_error": "In our tests on 54 crystals with direct gaps over 1.2 eV, it missed the refractive index measured below the gap by 3% on average, while Abbe numbers were about a quarter too high, and absorption near the edge was often only half the measured."}, "caution": "Some of these results are doubtful; see the notes after them.", "structure": {"cell": {"a": 4.209, "c": 35.65}, "sites": [["Na", "3a", 0, 0, 0], ["Cd", "6c", 0, 0, 0.2023], ["Zn", "6c", 0, 0, 0.397], ["As", "3b", 0, 0, 0.5], ["As", "6c", 0, 0, 0.2774]], "relaxed_in": "r²SCAN", "starting_structure": "a calculated one from the Open Quantum Materials Database"}, "values": {"refractive_index_at_long_wavelengths": 3.55, "electronic_permittivity": 12.6, "refractive_index_at_589_nm": 4.3, "refractive_index_at_589_nm_by_polarisation": {"across c": 4.38, "along c": 4.22}, "birefringence_at_long_wavelengths": 0.495, "birefringence_at_589_nm": 0.154, "abbe_number": null, "onset_of_direct_absorption_at_1_per_μm_eV": 0.49, "onset_above_band_gap_eV": 0.06, "onset_of_direct_absorption_at_10_per_μm_eV": 1.92, "direct_absorption_at_589_nm_per_μm": 19, "efficiency_of_an_ideal_solar_cell_0.5_μm_thick_by_direct_absorption_percent": 10.2}, "ground_state": {"method": "r²SCAN", "program": "dft", "energy_above_hull_meV_per_atom": 0, "magnetic_order": "none"}, "notes_on_the_results": {"notes": ["Every transition is moved up by 0.20 eV, which makes the least direct gap 0.43 eV, as in HSE06. That is also its band gap.", "The transition across r²SCAN's least direct gap, at Γ, is allowed: its Kane energy 2|p|²/m is 5.80 eV, as a mean over polarisations (8.7 across c and 0.00 along c). That is summed over the 2 transitions within about 0.03 eV of the lowest.", "Some polarisation reaches 1 per μm at 0.46 eV, and at 1.61 eV all of them do, a spread of 1.15 eV. By axis, it is first reached at 0.46 eV across c and 1.61 eV along c.", "Up to 7 eV, the mean ε₂, smoothed by 0.1 eV, has peaks of 19 at 4.4 eV and 8.6 at 5.7 eV.", "Light of 589 nm lies above the direct gap, so the index there is the real part of a complex one, which we haven't tested and which can change fast with the wavelength. The mean index doesn't rise from 656 nm to 486, where it is 4.19 and 3.95, so it has no Abbe number.", "Sunlight (AM1.5G) offers 66.8 mA/cm² above the band gap of 0.43 eV, of which a film 500 nm thick on a mirror, with no reflection at its front, absorbs 61.8. With only the radiative loss of a perfect absorber with that gap, a film's efficiency would be 10.2%.", "Spin–orbit coupling, which is left out, narrows the least direct gap by 0.11 eV, and may move the onsets by as much.", "The onsets share the error of HSE06's gap. In our tests on 27 semiconductors to which it gave under 1 eV, HSE06 missed the measured gap by 0.2 eV on average.", "The remaining notes are on the crystal's structure and ground state.", "In r²SCAN, a gap as narrow as this crystal's is often half the real one, or less."]}, "run_times": {"this_property": ["HSE06 single point with band energies, 2 runs (8 atoms, 100 k-points): 31 s (bands at 2 k-points) and 32 s (bands at 3 k-points) on 16 vCPUs.", "r²SCAN single point with independent-particle optics (8 atoms, 196 k-points, 94 bands, k·p interpolation between the k-points): 38 s on 4 vCPUs (Intel Xeon).", "r²SCAN single point with independent-particle optics (8 atoms, 196 k-points, 1 k-point for the optics, 11 empty bands): 13 s on 4 vCPUs (Intel Xeon).", "Together these used 20 vCPU-minutes."]}}